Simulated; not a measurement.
{"subject": "a clean grain boundary", "material": "Hf (hcp)", "boundary": "(11-22)[1-100] symmetric tilt boundary", "method": "Plane-wave PAW DFT in our DFT code, at 0 K, without vibrations or spin–orbit coupling. The cell is a periodic bicrystal of 40 atoms, with two equivalent boundaries about 14 Å apart. r²SCAN relaxed its atoms (to 0.01 eV/Å, from a shaken start in place of the program's test for saddles) and its third vector, with the other two held at r²SCAN's bulk lattice. The boundary's energy is the bicrystal's excess over the perfect crystal, on the same k-points in the plane. The work of separation is the energy to part one boundary into two faces in the same repeat, so it has no plastic work and no larger reconstruction. The faces are as the cut leaves them, and may keep part of the boundary. r²SCAN relaxed the faces on a coarser mesh, and their energy is on the bicrystal's. The values in PBEsol and RPBE are single points on r²SCAN's structures, scaled evenly to each method's own bulk volume. The bicrystal's mesh has 96 k-points, a Gaussian smearing of 0.15 eV is extrapolated to none, and the smooth cutoff's middle is 450 eV in r²SCAN, 450 eV in PBEsol and 450 eV in RPBE. The search for lower electronic states was on for these energies.", "search": "Potentials only proposed the structures. 1,933 trials, many with annealing, varied the grains' slide and the boundary's number of atoms, in repeats of up to 3 coincidence cells. Most ran on the learned potential NEP89, and the learned potential PET-MAD ranked the best. The first two searches, which were independent, ended on the same energy. r²SCAN relaxed 3 candidates, and this is the lowest that ended soundly, or the simplest within 0.003 J/m² plus 0.7% of it. The cut is the weakest that the potential found among 17 flat and wavy ones, with the two weakest compared in r²SCAN.", "lab_check": "This sort missed its lab check, of clean boundaries in metals. The median of three of our higher-energy boundaries stood for a polycrystal. The energies were measured hot, and ours are at 0 K. Works of separation are unchecked.", "our_tests": "These are of samples from all our crystals. Of 62 boundaries searched again, about three times as long and from other seeds, 4 fell by 3 to 5% in energy and no other by over 1%. In 30, grains 1.7 times as thick changed the energy by 1.3% on average (at most 6.5%), and the excess volume by 0.03 Å (10% of its mean). Relaxing 13 again, with no symmetry and the program's own tolerances and test for saddles, left 12 within 0.5%, while one grain of the other transformed. On six, VASP's r²SCAN was within 3% of our DFT code's in the work of separation, and in the energy within 4%, or 0.003 J/m² for a twin of 0.02.", "doubts": ["Some of these results are doubtful; see the notes after them."], "geometry": {"relation": "The upper grain is the lower one turned by 180° about the boundary's normal.", "disorientation_deg": 65, "lower_grain's_directions": {"x": "[1-100]", "y": "[11-2-3]"}, "r²SCAN_lattice_constants_A": [3.198, 3.198, 5.047], "in_series": ["symmetric tilt about [1-100], at 115° (the tilt angle, which is 0° on (0001))", "twins by 180° about the boundary's normal"]}, "boundary_energy_J_m2": {"r²SCAN": 0.387, "PBEsol": 0.379, "RPBE": 0.394}, "work_of_separation_J_m2": {"r²SCAN": 3.9, "PBEsol": 3.91, "RPBE": 3.29}, "agreement": "The methods agree on the sign of the boundary's energy, and span 4% of r²SCAN's value. The methods agree on the sign of the work of separation, and span 16% of r²SCAN's value.", "r²SCAN_plain_faces": {"about": "r²SCAN relaxed the perfect crystal's slab, 14 Å thick or more and in its smallest repeat, at the flat cut on this plane that the potential found weakest. Where the grains' planes differ, it's the mean of their two slabs. The work to those faces is the work of that cleaving less the boundary's energy.", "work_of_cleaving_the_perfect_crystal_J_m2": 4.3, "work_of_separation_to_those_faces_J_m2": 3.91}, "r²SCAN_form": {"about": "A bond joins atoms within 3.84 Å. An atom is disturbed if its nearest shells, of twelve or more atoms, lie, as a root mean square, over a tenth of the shortest bond from their places in either grain. A hole's radius is the distance from its middle to the nearest nucleus. Counts are for one boundary.", "excess_volume_A3_per_A2": 0.09, "repeat_in_coincidence_cells": 1, "repeat's_area_A2": 33.1, "the_boundary's_plane_is": "a glide plane", "disturbed_atoms_per_nm2": 36.3, "net_bonds_missing_per_nm2": 6.0, "bonds_cut_in_separation_per_nm2": 36.3, "shortest_distances_A": {"bicrystal": {"Hf–Hf": 2.98}, "bulk": {"Hf–Hf": 3.13}}, "roomiest_hole's_radius_A": {"bicrystal": 2.24, "bulk": 2.24}}, "r²SCAN_sites": {"about": "The 4 most disturbed of the boundary's unlike sites, and then the bulk's.", "columns": ["element", "height_over_the_boundary_A", "in_each_repeat", "bonds", "shortest_bond_A", "mean_bond_A", "voronoi_volume_A3"], "rows": [["Hf", 0.57, 4, 12, 2.98, 3.22, 22.7], ["Hf", 2.05, 4, 12, 2.98, 3.18, 22.1], ["Hf", 3.45, 4, 11, 3.07, 3.17, 23.0], ["Hf", 4.76, 4, 12, 3.03, 3.17, 22.4], ["Hf", "bulk", null, 12, 3.13, 3.16, 22.4]]}, "r²SCAN_other_forms": [{"repeat_in_coincidence_cells": 1, "boundary_energy_J_m2": 0.407, "excess_volume_A3_per_A2": 0.11}, {"repeat_in_coincidence_cells": 1, "boundary_energy_J_m2": 0.507, "excess_volume_A3_per_A2": 0.23}], "r²SCAN_structure": {"about": "The relaxed bicrystal, in Cartesian Å. One boundary lies at z = 13.60, and the other at about 0.", "cell": [[5.54, 0.0, 0.0], [0.0, 5.975, 0.0], [0.0, 0.0, 27.193]], "atoms": ["Hf 5.02 5.89 0.57", "Hf 0.52 2.90 0.57", "Hf 2.58 1.35 2.05", "Hf 2.96 4.33 2.05", "Hf 0.44 5.46 3.45", "Hf 5.10 2.47 3.45", "Hf 2.27 3.17 4.76", "Hf 3.27 0.18 4.76", "Hf 5.11 4.04 6.12", "Hf 0.43 1.06 6.12", "Hf 3.20 1.93 7.47", "Hf 2.34 4.92 7.47", "Hf 5.04 5.80 8.83", "Hf 0.50 2.81 8.83", "Hf 3.21 3.51 10.15", "Hf 2.33 0.52 10.15", "Hf 5.35 1.64 11.54", "Hf 0.19 4.63 11.54", "Hf 2.25 3.07 13.03", "Hf 3.29 0.08 13.03", "Hf 0.52 0.08 14.16", "Hf 5.02 3.07 14.16", "Hf 2.96 4.63 15.65", "Hf 2.58 1.64 15.65", "Hf 5.10 0.52 17.04", "Hf 0.44 3.51 17.04", "Hf 3.27 2.81 18.36", "Hf 2.27 5.80 18.36", "Hf 0.43 1.93 19.72", "Hf 5.11 4.92 19.72", "Hf 2.34 4.04 21.07", "Hf 3.20 1.06 21.07", "Hf 0.50 0.18 22.43", "Hf 5.04 3.17 22.43", "Hf 2.33 2.47 23.75", "Hf 3.21 5.46 23.75", "Hf 0.19 4.33 25.14", "Hf 5.35 1.35 25.14", "Hf 3.29 2.90 26.63", "Hf 2.25 5.89 26.63"]}, "notes_on_the_results": {"doubts": ["60% of the cell's atoms fit neither grain, so this is a wide layer, perhaps of another phase, whose energy needn't be a sharp boundary's and may depend on the cell.", "In r²SCAN and RPBE the cleaved cell is spin-polarised."]}, "run_times": ["search for the boundary's low forms, on the learned potential NEP89 (in LAMMPS) and the learned potential PET-MAD, 2 runs: 330 to 354 s each on 16 vCPUs (AMD EPYC).", "r²SCAN relaxation of the bulk, in our DFT code (2 atoms): 24 s on 16 vCPUs (AMD EPYC).", "r²SCAN relaxation of one form of the boundary, with single points of it and of the perfect crystal, in our DFT code, 3 runs (40 atoms): 272 to 466 s each on 16 vCPUs (AMD EPYC, Intel Xeon).", "r²SCAN single points of the bicrystal and the perfect crystal, in our DFT code, 3 runs (40 atoms): 947 to 1,829 s each on 16 vCPUs (Intel Xeon).", "search for the weakest cut, on the learned potential PET-MAD (40 atoms): 35 s on 16 vCPUs (AMD EPYC).", "r²SCAN relaxation and single point of the cleaved cell, in our DFT code, 2 runs (40 atoms): 2,943 to 3,391 s each on 16 vCPUs (AMD EPYC).", "PBEsol relaxation of the bulk, in our DFT code (2 atoms): 19 s on 16 vCPUs (AMD EPYC).", "PBEsol single points of the bicrystal and the perfect crystal, in our DFT code (40 atoms): 263 s on 16 vCPUs (AMD EPYC).", "PBEsol single point of the cleaved cell, in our DFT code (40 atoms): 271 s on 16 vCPUs (AMD EPYC).", "RPBE relaxation of the bulk, in our DFT code (2 atoms): 31 s on 16 vCPUs (Intel Xeon).", "RPBE single points of the bicrystal and the perfect crystal, in our DFT code (40 atoms): 744 s on 16 vCPUs (Intel Xeon).", "RPBE single point of the cleaved cell, in our DFT code (40 atoms): 1,526 s on 16 vCPUs (Intel Xeon).", "search for the perfect crystal's weakest flat cut, on the learned potential PET-MAD (22 atoms): 26 s on 8 vCPUs (AMD EPYC).", "r²SCAN relaxation and single point of the cleaved cell, in our DFT code (22 atoms): 3,338 s on 8 vCPUs (Intel Xeon)."]}